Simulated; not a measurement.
{"formula": "Ba2LaAsO6", "space_group": "Fm-3m", "property": "lattice thermal conductivity", "of": {"temperature_K": 300}, "method": {"name": "the phonons' Boltzmann equation with three-phonon, four-phonon and isotope scattering, and wave-like tunnelling between branches, on forces from r²SCAN", "program": "The DFT code, phono3py 4.13 and FourPhonon 1.3, with our own scripts for the force constants", "known_error": "In our test of r²SCAN near 300 K on 44 crystals that are bonded in three dimensions, it lay typically 13% above single crystals' measured values and 50% above polycrystals', and one in ten was off by a factor of 2."}, "notes": ["The crystal is taken as perfectly ordered, and any mixing of its elements on one kind of site, as in a solid solution, would usually lower the conductivity, and greatly if their masses differ widely.", "The conductivity is a mean over directions, for the perfect lattice as it is at 0 K, whether or not that survives to this temperature.", "The force constants were fitted to the forces in 52 randomly displaced supercells, with Born charges found by perturbation theory with r²SCAN.", "The strongest bonds set the cubic forces' share, which says little of a loosely held atom.", "The carriers' medians are weighted by the heat that each mode carries, and that of the free path needn't be the product of the other two. These medians follow whichever modes still carry the heat, so more scattering can raise them.", "Branches are counted from the lowest at each wavevector.", "The phonons' mesh has 729 wavevectors, and a listed mode's share of the heat is that of all its equivalent wavevectors together. The modes nearest Γ also stand for the longer waves that the mesh misses, so their shares, and those of the lowest frequencies, depend on the mesh. The four-phonon rates are sampled at random, so the lifetime and share of a mode that is scattered mostly that way can be far off.", "Tunnelling between branches is in the conductivity, and is left out of the shares of the heat and of the medians.", "Wavevectors q are in the reciprocal axes of the conventional cell.", "The remaining notes are on the crystal's structure and ground state.", "The gap in r²SCAN is typically 20 to 30% too narrow, by our tests."], "values": {"conductivity_W_per_m_K": 4.3, "isotopically_pure_conductivity_W_per_m_K": 4.3, "conductivity_in_100_nm_grains_W_per_m_K": 3.5, "frequency_below_which_heat_is_carried_in_100_nm_grains_cm-1": {"50%": 114, "90%": 239}, "percent_of_heat_by_the_lowest_three_branches_in_100_nm_grains": 39, "lattice_thermal_diffusivity_mm2_per_s": 1.9, "isochoric_heat_capacity_MJ_per_m3_K": 2.28, "heat_carriers": {"median_free_path_nm": 7.3, "median_speed_km_per_s": 2.6, "median_lifetime_ps": 4.0, "percent_of_heat_capacity_that_carries_half_the_heat": 3.4}, "frequency_below_which_heat_is_carried_cm-1": {"50%": 84, "90%": 210}, "percent_of_heat_by_frequency_cm-1": {"0 to 50": 27, "50 to 100": 27, "100 to 150": 25, "150 to 200": 11, "200 to 250": 3, "250 to 300": 2, "300 to 350": 1, "over 350": 5}, "percent_of_heat_by_branch": {"1": 14, "2": 15, "3": 21, "4": 1, "5": 2, "6": 2, "7 to 30": 45}, "modes_that_carry_the_most_heat": [{"branch": 3, "at": "q = (1/9, 1/9, 1/9)", "equivalent_wavevectors": 8, "frequency_cm-1": 42, "speed_km_per_s": 5.3, "lifetime_ps": 18, "percent_of_heat": 6.8}, {"branch": 3, "at": "q = (2/9, 0, 0)", "equivalent_wavevectors": 6, "frequency_cm-1": 53, "speed_km_per_s": 5.5, "lifetime_ps": 22, "percent_of_heat": 6.5}, {"branch": 2, "at": "q = (1/9, 1/9, 1/9)", "equivalent_wavevectors": 8, "frequency_cm-1": 26, "speed_km_per_s": 3.2, "lifetime_ps": 31, "percent_of_heat": 4.3}, {"branch": 1, "at": "q = (1/9, 1/9, 1/9)", "equivalent_wavevectors": 8, "frequency_cm-1": 26, "speed_km_per_s": 3.2, "lifetime_ps": 31, "percent_of_heat": 4.3}, {"branch": 3, "at": "q = (1/3, 1/9, 1/9)", "equivalent_wavevectors": 24, "frequency_cm-1": 78, "speed_km_per_s": 3.9, "lifetime_ps": 8.7, "percent_of_heat": 3.8}, {"branch": 3, "at": "q = (2/9, 2/9, 0)", "equivalent_wavevectors": 12, "frequency_cm-1": 67, "speed_km_per_s": 4.4, "lifetime_ps": 7.8, "percent_of_heat": 2.4}, {"branch": 2, "at": "q = (2/9, 2/9, 0)", "equivalent_wavevectors": 12, "frequency_cm-1": 42, "speed_km_per_s": 2.8, "lifetime_ps": 17, "percent_of_heat": 2.1}, {"branch": 2, "at": "q = (1/3, 1/9, 1/9)", "equivalent_wavevectors": 24, "frequency_cm-1": 43, "speed_km_per_s": 2.7, "lifetime_ps": 9.8, "percent_of_heat": 2.1}], "heat_capacity_weighted_anharmonic_linewidth_percent_of_frequency": 1.9, "cubic_forces_at_classical_thermal_displacements_percent_of_harmonic": 12, "four_phonon_percent_of_heat_carrying_phonons_scattering": 19, "tunnelling_percent_of_conductivity": 7}, "structure": {"cell": {"a": 8.411}, "sites": [["Ba", "8c", 0.25, 0.25, 0.25], ["La", "4a", 0, 0, 0], ["As", "4b", 0.5, 0.5, 0.5], ["O", "24e", 0.2793, 0, 0]], "relaxed_in": "r²SCAN", "starting_structure": "a calculated one from the Alexandria database"}, "ground_state": {"method": "r²SCAN", "program": "dft", "energy_above_hull_meV_per_atom": 78, "magnetic_order": "none"}, "notes_on_the_results": {"notes": ["The conductivity would be 33% higher without four-phonon scattering, and 2% lower in the relaxation-time approximation.", "Our own correction for the longest sound waves, which phono3py's mesh samples poorly, gives 11% of the conductivity.", "The grains' walls are taken to scatter every phonon. The conductivity in grains includes 0.28 W/(m K) of tunnelling, which was calculated again with the walls' scattering added to the modes' widths.", "Tunnelling isn't calculated again for the mean values without four-phonon scattering and with one isotope of each element, but is held at 0.29 W/(m K).", "By the fitted force constants, the lowest optical mode at Γ is 64 cm⁻¹, with 100% of its kinetic energy on O; and the lowest mode of the waves that double the cell, at X, is 71 cm⁻¹, moving the atoms mostly across the wavevector, with 58% of its kinetic energy on Ba and 33% on La. A mode can be low because its atoms are heavy, so these shares needn't show which atom is held most loosely.", "A separate calculation of its harmonic spectrum, by frozen waves, found no imaginary mode at its own wavevectors."]}, "run_times": {"this_property": ["Drawing of randomly displaced supercells: 1 s on 4 vCPUs (AMD EPYC).", "r²SCAN single point, 46 runs: from 8 s (30 atoms, 4 k-points) to 23 s (40 atoms, 2×2×2 k-mesh) on 4 vCPUs (AMD EPYC), summing to 11 min.", "r²SCAN single point, 10 runs (50 atoms): from 7 s to 11 s (both of those: 2×2×2 k-mesh) on 16 vCPUs (AMD EPYC), summing to 93 s.", "r²SCAN DFPT permittivity and Born charges with their ground state (10 atoms, 4×4×4 k-mesh, further k-points of its own for the field's response): 14 s on 4 vCPUs (AMD EPYC).", "phono3py and FourPhonon, phonon Boltzmann transport with three-phonon scattering and randomly sampled four-phonon processes, after a fit of force constants to given forces (10 atoms, 729 three-phonon q-points): 64 s on 16 vCPUs (AMD EPYC).", "Together these used 88 vCPU-minutes."]}}